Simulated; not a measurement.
{"formula": "Na2In2GeSe6", "space_group": "Cc", "property": "relaxed structure and ground state", "method": {"name": "LDA", "program": "dft", "in_general": "The crystal is relaxed with density functional theory in a plane-wave PAW code, using LDA, the local density approximation, with spin. DFT starts from a learned potential's guess (PET-MAD or PET-OMat) where that lies near the starting structure, and from the starting structure too where the guess goes far. A few collinear magnetic orders are tried wherever a moment survives, and the relaxation keeps the starting symmetry unless such an order lowers it. All this is at 0 K, for perfectly ordered crystals, without zero-point energy, spin–orbit coupling, a Hubbard U or long-range dispersion forces.", "caveats": ["Its PAW files were made for PBE, and in tests two programs' LDA formation energies typically differed by 0.01 eV per atom, and by 0.02 in oxides."]}, "values": {"volume_Å3_per_atom": 27.0, "density_g_per_cm3": 4.6, "formation_energy_eV_per_atom": -0.641, "band_gap_eV": 1.26, "least_direct_gap_eV": 1.29, "magnetic_order": "none"}, "structure": {"cell": {"a": 12.478, "b": 8.002, "c": 12.606, "beta": 109.29}, "sites": [["Na", "4a", 0, 0.0771, 0], ["Na", "4a", 0.2168, 0.3031, 0.6733], ["In", "4a", 0.0363, 0.4204, 0.3133], ["In", "4a", 0.3467, 0.0661, 0.0067], ["Ge", "4a", 0.2901, 0.2298, 0.2539], ["Se", "4a", 0.0167, 0.2745, 0.4856], ["Se", "4a", 0.2038, 0.0001, 0.8077], ["Se", "4a", 0.2085, 0.2651, 0.0595], ["Se", "4a", 0.2526, 0.4631, 0.3506], ["Se", "4a", 0.4111, 0.2004, 0.6247], ["Se", "4a", 0.4882, 0.2366, 0.2976]], "relaxed_in": "LDA", "starting_structure": "a measured one from the Crystallography Open Database", "before_relaxation": {"space_group": "Cc", "cell": {"a": 12.707, "b": 8.116, "c": 12.76, "beta": 108.7}, "sites": [["Na", "4a", 0, 0.0736, 0], ["Na", "4a", 0.2173, 0.317, 0.6601], ["In", "4a", 0.0325, 0.4233, 0.3082], ["In", "4a", 0.3487, 0.0663, 0.0032], ["Ge", "4a", 0.2877, 0.2244, 0.2525], ["Se", "4a", 0.0147, 0.2762, 0.4789], ["Se", "4a", 0.208, 0.006, 0.8069], ["Se", "4a", 0.2128, 0.2582, 0.0606], ["Se", "4a", 0.2452, 0.4588, 0.341], ["Se", "4a", 0.4122, 0.1953, 0.6214], ["Se", "4a", 0.4817, 0.2344, 0.2987]]}}, "measured": ["Measured at an unlisted temperature: a = 12.707 Å, b = 8.116 Å, c = 12.760 Å and β = 108.70° (Zhou et al., Dalton Transactions, 2016; COD 7038848). The relaxed volume is 4.7% smaller. In the measured cell, the relaxed fractional coordinates put every atom within 0.17 Å of its measured place."], "notes_on_the_results": {"notes": ["Relaxed Na₂In₂GeSe₆: space group Cc, 22 atoms in the primitive cell, 27.00 Å³ per atom, 4.60 g/cm³", "Neighbours: Na1 has 5 Se at 2.83 to 3.06 Å [distorted NaSe₅ trigonal bipyramid]. Na2 has 6 Se (4 at 2.81 to 2.99 and 2 at 3.70 to 3.73 Å) [2 more Se at 4.42 to 4.49 Å]. In1 and In2 have 4 Se at 2.55 to 2.61 Å [InSe₄ tetrahedron, angles 94 to 120°]. Ge has 4 Se (2 at 2.34, 1 at 2.35 and 1 at 2.36 Å) [GeSe₄ tetrahedron, angles 104 to 120°]. Se1 and Se5 have 2 In at 2.55 to 2.57 Å and 2 Na at 2.81 to 2.83 Å. Se2 and Se6 have 1 Ge at 2.34 to 2.35 Å, 1 In at 2.59 to 2.61 Å (Ge–Se–In 101 to 102°) and 1 Na at 2.92 to 2.99 Å. Se3 has 1 Ge at 2.34 Å, 1 In at 2.59 Å and 2 Na at 2.88 and 3.73 Å. Se4 has 1 Ge at 2.36 Å, 1 In at 2.60 Å and 2 Na at 2.84 and 3.06 Å. The shortest In–Ge distance is 3.66 Å, Na–Ge 3.67 Å, In–In 3.92 Å and Na–In 3.96 Å.", "DFT ends in this structure both from the starting structure and from a learned potential's guess.", "Formation energy: −0.641 eV per atom, from bcc Na (space group Im-3m), tetragonal In (space group I4/mmm), Ge (space group Fd-3m) and trigonal Se (space group P3_121).", "Magnetism: no moments survive from a start with parallel spins.", "Band gap (LDA): 1.26 eV, indirect, from a point near k = (0, 0.25, 0) to Γ. At their nearest, the two edges' k-points lie 0.20 Å⁻¹ apart. The least direct gap is 1.29 eV, at Γ. Here k is in the reciprocal axes of the conventional cell."]}, "run_times": {"this_calculation": ["The learned potential PET-MAD, first guess at the structure, which DFT may not use (22 atoms): 12 s on 4 vCPUs (AMD EPYC).", "LDA single point, 2 runs (22 atoms, 18 k-points, spin-polarised): 64 to 65 s each on 4 vCPUs (AMD EPYC).", "LDA single point (22 atoms, 75 k-points): 15 s on 16 vCPUs (AMD EPYC).", "LDA relaxation, 2 runs (22 atoms): 14 s (15 k-points, 6 steps) and 25 s (18 k-points, 8 steps) on 16 vCPUs (AMD EPYC).", "LDA single point with band energies (22 atoms, 18 k-points, bands at 51 k-points): 19 s on 16 vCPUs (AMD EPYC).", "LDA single point with band energies (22 atoms, 18 k-points, bands at 14 k-points): 28 s on 4 vCPUs (AMD EPYC).", "Together these used 31 vCPU-minutes."]}}